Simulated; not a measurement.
{"material": "amorphous SiO₂/largely crystalline HfO₂ with an oxide layer of 75% Ca and 25% Ra", "family": "dipole layers between amorphous silica and largely crystalline hafnia", "design": {"dopant": "Ca", "codopant": "Ra", "share": 25}, "added_cations_1e14_per_cm2": {"Ca": 5.44, "Ra": 1.81}, "method": "Learned potentials made this structure. NEP89 quenched the two films, and PET-MAD relaxed them, and then, with every mass set to 25 u, melted the middle of the stack at 5000 K, held it at 3200 K for 4.5 ps, cooled it to 1400 K in 9 ps and then to 100 K, and relaxed it. r²SCAN at 500 eV (PAW, Γ point, dipole correction) then relaxed it for up to 12 steps, towards 0.12 eV/Å. Atoms tagged 0 stayed where the potentials put them, and those tagged 2 moved as one body. The undoped stacks' and crystalline oxides' values were calculated beforehand in the DFT code, with the same PAW files. A threshold shift is the vacuum step of a blank, which is the same stack with a layer of HfO₂, less this stack's.", "check_against_measurements": "This method missed its check: for six elements, differences between mean shifts were 0.32 V off, where 0.25 was allowed and predicting no change gives 0.44. That supports a large change's direction, and not its size. The other quantities are unchecked. No measured shift was compared for Ca. No measured shift was compared for Ra.", "limits": "There is no silicon channel, gate metal or fixed charge, and the layer was put at the interface by hand. The potentials have no explicit long-range electrostatics. PET-MAD's energies favour large dipoles more than r²SCAN's do, so it probably exaggerates differences between layers. The slab's free faces can set its gap. The melt's height is fixed by an assumed volume for each oxide, which the added thickness mostly repeats.", "note": "This is one small glass. Its step scatters from glass to glass by 0.6 to 1.2 V, depending on the layer, so only the mean of many is a prediction. A state's shares are as the DFT code divides it among the atoms, and another division would give other shares.", "zero_of_the_shifts": "The blank only adds HfO₂ to HfO₂, which should shift nothing, yet its vacuum step lies 0.26 ± 0.05 V from that of the stack with no layer, for an unknown cause. So the zero of these shifts is unsure by about that much, and those from the blank were mostly more negative than the measured ones.", "threshold_shift_of_all_cells_V": {"mean": -1.107, "standard_error": 0.083, "cells": 127, "mean_from_the_stack_with_no_layer": -0.846}, "r2SCAN": {"vacuum_step_hafnia_less_silica_eV": -0.698, "slab_gap_eV": 4.056, "highest_filled_state_shares": {"O": 0.94, "Si": 0.0, "Hf": 0.04, "Ca": 0.01, "Ra": 0.01}, "lowest_empty_state_shares": {"O": 0.39, "Si": 0.0, "Hf": 0.6, "Ca": 0.0, "Ra": 0.0}, "threshold_shift_V": -0.946, "largest_force_left_eV_per_angstrom": 0.182, "dopants": {"Ca": {"effective_coordination_number": 5.09, "oxygen_bond_angstrom": 2.345, "share_of_its_oxygens_on_Si": 0.38, "share_of_its_oxygens_on_Hf": 0.71}, "Ra": {"effective_coordination_number": 5.21, "oxygen_bond_angstrom": 2.746, "share_of_its_oxygens_on_Si": 0.45, "share_of_its_oxygens_on_Hf": 0.73}}, "Si_O_Si_bridges": 44, "oxygens_on_one_Si": 8, "O_O_bonds": 0}, "structure_from_the_learned_potentials": {"cell_angstrom": [10.5, 10.5, 29.0], "elements": "O Si Si O O Si Si O O Si O O Si O O O O O Si O O O O O O O O O Si O O Si O O O Si Si O O O Si O O O Si O O Si O O Si Si Si O Si O O O O Si O O Si Si Si O Si Si O O O O O O Hf O Hf Hf O O O O Hf Hf O Hf O O O O O O Hf Hf O O Hf Hf O O Hf O O Hf Hf O O O O Hf Hf O O Hf O O Hf O O O O O Hf O O Hf O Hf O Hf O O O O Hf O O O Hf O O O O Hf Ca O Ra O O Ca O Ca O Ca O O O Ca Ca Ra", "tags": "0111010000010110100011110101010100000000111101111010001110010101110110011122112221212211122212112211221222211112112111221212121112222212112211211111111111111111", "positions_angstrom": [[0.079, 10.281, 7.832], [8.488, 2.944, 11.658], [7.05, 5.482, 10.996], [0.862, 3.579, 9.958], [1.404, 2.57, 7.628], [6.49, 3.098, 9.304], [5.028, 10.358, 7.196], [2.867, 2.865, 5.518], [10.083, 4.404, 7.851], [9.795, 4.608, 6.24], [2.537, 8.238, 8.6], [7.683, 2.463, 10.297], [1.362, 2.436, 6.006], [0.854, 7.868, 12.797], [4.329, 0.226, 11.106], [9.0, 10.304, 5.673], [7.677, 6.902, 10.482], [5.268, 10.115, 8.775], [1.043, 3.939, 8.428], [8.203, 4.44, 5.889], [8.586, 9.264, 9.466], [3.912, 5.552, 9.875], [5.022, 8.585, 15.618], [0.541, 8.935, 10.329], [4.459, 1.349, 6.892], [0.335, 10.446, 12.563], [0.972, 0.906, 5.616], [4.158, 8.127, 10.593], [0.024, 10.211, 6.194], [4.083, 2.615, 12.311], [4.045, 9.175, 6.663], [3.974, 1.814, 10.939], [6.815, 3.069, 7.672], [0.403, 8.743, 5.673], [2.076, 5.134, 8.033], [9.358, 0.05, 8.884], [3.682, 5.298, 8.255], [0.218, 3.483, 5.479], [10.279, 6.094, 5.79], [7.656, 1.917, 5.553], [3.277, 6.749, 10.807], [2.94, 8.978, 17.158], [8.317, 4.583, 11.679], [8.031, 2.23, 13.03], [0.621, 7.326, 6.413], [2.246, 1.658, 10.809], [10.16, 1.05, 9.891], [5.026, 9.503, 10.304], [6.483, 9.209, 10.971], [2.228, 7.192, 6.202], [0.092, 8.988, 11.912], [4.264, 2.882, 6.364], [7.805, 0.562, 6.418], [8.265, 0.832, 7.963], [3.45, 8.996, 15.607], [5.043, 2.414, 9.802], [6.524, 4.677, 9.693], [6.435, 10.212, 6.414], [4.238, 3.925, 7.621], [1.967, 6.923, 13.569], [4.31, 6.599, 7.501], [1.696, 6.731, 10.347], [3.308, 7.849, 7.211], [0.676, 2.094, 10.598], [1.135, 7.832, 9.282], [2.681, 7.92, 14.646], [7.058, 3.302, 6.101], [7.906, 8.488, 10.717], [3.135, 6.436, 12.43], [5.545, 3.432, 5.484], [0.199, 7.421, 7.998], [1.297, 5.712, 14.317], [10.332, 5.604, 18.082], [3.337, 2.202, 18.143], [4.227, 3.787, 21.995], [0.346, 3.79, 23.469], [7.237, 9.254, 19.408], [8.785, 5.608, 19.338], [5.643, 5.542, 21.512], [3.113, 5.537, 21.707], [2.787, 0.286, 23.517], [3.174, 0.001, 15.113], [6.891, 2.036, 23.095], [4.044, 3.846, 16.836], [8.364, 5.537, 21.707], [6.892, 9.035, 23.095], [8.794, 10.229, 14.713], [5.673, 2.696, 17.4], [5.933, 4.202, 15.178], [8.036, 7.285, 23.519], [5.596, 3.79, 23.467], [5.64, 2.04, 21.51], [3.441, 8.977, 19.121], [1.642, 9.034, 23.097], [7.286, 4.649, 18.412], [9.333, 3.842, 19.973], [1.642, 5.536, 23.098], [4.229, 7.287, 21.996], [7.719, 8.842, 17.539], [5.38, 8.968, 18.432], [1.642, 2.036, 23.095], [0.346, 0.29, 23.468], [4.182, 0.313, 19.92], [9.479, 3.787, 21.995], [9.478, 7.288, 21.995], [0.345, 7.291, 23.471], [0.391, 2.041, 21.512], [0.065, 9.423, 17.382], [1.768, 7.644, 19.289], [7.402, 3.864, 16.538], [1.556, 5.607, 19.086], [3.114, 9.036, 21.707], [9.22, 10.377, 19.843], [9.659, 1.118, 13.764], [8.037, 0.286, 23.518], [6.818, 0.724, 19.103], [0.223, 9.065, 19.27], [1.958, 3.937, 20.025], [2.787, 7.284, 23.52], [3.113, 2.038, 21.706], [9.49, 7.466, 19.904], [8.364, 9.037, 21.707], [6.133, 7.572, 16.934], [2.788, 3.786, 23.521], [2.46, 4.946, 17.475], [9.478, 0.288, 21.994], [4.763, 3.831, 19.838], [5.198, 1.918, 19.239], [7.017, 7.005, 19.332], [4.227, 0.288, 21.994], [5.595, 0.291, 23.468], [0.393, 5.541, 21.513], [8.364, 2.038, 21.705], [5.595, 7.29, 23.47], [5.51, 5.674, 19.38], [0.392, 9.04, 21.511], [4.2, 7.132, 19.885], [7.306, 6.987, 15.534], [6.892, 5.536, 23.097], [5.642, 9.04, 21.512], [1.782, 10.388, 19.347], [5.061, 5.831, 17.4], [8.038, 3.786, 23.52], [1.806, 2.064, 19.536], [4.417, 4.494, 13.453], [8.911, 4.649, 15.533], [9.726, 7.876, 15.657], [6.038, 5.616, 12.218], [8.975, 8.639, 11.95], [0.642, 4.101, 15.9], [0.582, 1.876, 14.855], [1.462, 0.553, 16.778], [10.14, 2.536, 11.84], [7.552, 5.449, 13.96], [3.202, 3.336, 15.186], [8.241, 2.14, 16.672], [0.54, 2.164, 18.116], [8.895, 1.897, 18.838], [2.586, 1.616, 13.779], [6.567, 0.452, 15.823]]}, "structure_after_r2SCAN": {"cell_angstrom": [10.5, 10.5, 29.0], "elements": "O Si Si O O Si Si O O Si O O Si O O O O O Si O O O O O O O O O Si O O Si O O O Si Si O O O Si O O O Si O O Si O O Si Si Si O Si O O O O Si O O Si Si Si O Si Si O O O O O O Hf O Hf Hf O O O O Hf Hf O Hf O O O O O O Hf Hf O O Hf Hf O O Hf O O Hf Hf O O O O Hf Hf O O Hf O O Hf O O O O O Hf O O Hf O Hf O Hf O O O O Hf O O O Hf O O O O Hf Ca O Ra O O Ca O Ca O Ca O O O Ca Ca Ra", "tags": "0111010000010110100011110101010100000000111101111010001110010101110110011122112221212211122212112211221222211112112111221212121112222212112211211111111111111111", "positions_angstrom": [[0.079, 10.281, 7.832], [8.469, 2.967, 11.6], [7.066, 5.513, 10.858], [0.881, 3.559, 9.953], [1.404, 2.57, 7.628], [6.467, 3.093, 9.28], [5.028, 10.358, 7.196], [2.867, 2.865, 5.518], [10.083, 4.404, 7.851], [9.795, 4.608, 6.24], [2.537, 8.238, 8.6], [7.643, 2.456, 10.261], [1.362, 2.436, 6.006], [0.943, 8.02, 12.729], [4.327, 0.208, 11.078], [9.0, 10.304, 5.673], [7.702, 6.932, 10.367], [5.268, 10.115, 8.775], [1.043, 3.939, 8.428], [8.203, 4.44, 5.889], [8.572, 9.261, 9.412], [3.904, 5.544, 9.861], [5.151, 8.488, 15.313], [0.565, 9.017, 10.287], [4.459, 1.349, 6.892], [0.362, 10.628, 12.495], [0.972, 0.906, 5.616], [4.196, 8.12, 10.538], [0.024, 10.211, 6.194], [4.146, 2.577, 12.241], [4.045, 9.175, 6.663], [3.976, 1.795, 10.878], [6.815, 3.069, 7.672], [0.403, 8.743, 5.673], [2.076, 5.134, 8.033], [9.358, 0.05, 8.884], [3.682, 5.298, 8.255], [0.218, 3.483, 5.479], [10.279, 6.094, 5.79], [7.656, 1.917, 5.553], [3.284, 6.772, 10.752], [3.149, 9.08, 16.895], [8.337, 4.61, 11.502], [7.922, 2.33, 12.968], [0.621, 7.326, 6.413], [2.241, 1.658, 10.808], [10.125, 1.079, 9.878], [5.056, 9.496, 10.294], [6.51, 9.217, 10.978], [2.228, 7.192, 6.202], [0.129, 9.16, 11.894], [4.264, 2.882, 6.364], [7.805, 0.562, 6.418], [8.265, 0.832, 7.963], [3.598, 8.941, 15.344], [5.018, 2.397, 9.725], [6.491, 4.688, 9.592], [6.435, 10.212, 6.414], [4.238, 3.925, 7.621], [1.972, 6.946, 13.437], [4.31, 6.599, 7.501], [1.691, 6.758, 10.328], [3.308, 7.849, 7.211], [0.647, 2.085, 10.632], [1.124, 7.87, 9.284], [2.716, 7.816, 14.586], [7.058, 3.302, 6.101], [7.942, 8.5, 10.693], [3.169, 6.457, 12.356], [5.545, 3.432, 5.484], [0.199, 7.421, 7.998], [1.233, 5.725, 14.085], [10.582, 5.519, 17.735], [3.51, 2.133, 17.814], [4.448, 3.723, 21.612], [0.566, 3.726, 23.086], [7.432, 9.239, 19.018], [8.988, 5.508, 18.915], [5.863, 5.478, 21.129], [3.333, 5.473, 21.324], [3.007, 0.222, 23.135], [3.387, -0.083, 14.724], [7.111, 1.972, 22.712], [4.226, 3.787, 16.527], [8.585, 5.473, 21.324], [7.112, 8.971, 22.712], [8.772, 10.15, 14.342], [5.864, 2.503, 16.953], [6.032, 4.187, 14.882], [8.257, 7.221, 23.136], [5.816, 3.726, 23.084], [5.86, 1.976, 21.127], [3.643, 8.933, 18.828], [1.862, 8.97, 22.714], [7.54, 4.455, 17.969], [9.532, 3.754, 19.588], [1.862, 5.472, 22.715], [4.449, 7.223, 21.613], [7.912, 8.817, 17.194], [5.571, 8.909, 18.132], [1.862, 1.972, 22.712], [0.566, 0.226, 23.086], [4.403, 0.254, 19.559], [9.699, 3.723, 21.612], [9.698, 7.224, 21.612], [0.565, 7.227, 23.088], [0.611, 1.976, 21.129], [0.297, 9.48, 17.043], [1.974, 7.605, 18.947], [7.538, 3.681, 16.096], [1.775, 5.567, 18.81], [3.334, 8.972, 21.324], [9.444, 10.357, 19.476], [9.502, 1.35, 14.052], [8.257, 0.221, 23.135], [7.045, 0.694, 18.76], [0.424, 9.024, 18.895], [2.203, 3.883, 19.724], [3.007, 7.22, 23.137], [3.334, 1.974, 21.323], [9.685, 7.392, 19.512], [8.584, 8.973, 21.324], [6.343, 7.531, 16.641], [3.008, 3.722, 23.138], [2.698, 4.92, 17.214], [9.698, 0.224, 21.611], [5.005, 3.744, 19.428], [5.4, 1.826, 18.838], [7.229, 6.877, 18.83], [4.447, 0.223, 21.611], [5.815, 0.227, 23.085], [0.613, 5.477, 21.13], [8.584, 1.974, 21.322], [5.815, 7.226, 23.088], [5.707, 5.596, 18.998], [0.612, 8.976, 21.128], [4.401, 7.034, 19.513], [7.453, 6.963, 15.216], [7.112, 5.472, 22.714], [5.862, 8.976, 21.129], [1.976, 10.364, 19.059], [5.263, 5.752, 17.046], [8.258, 3.722, 23.137], [1.952, 2.022, 19.239], [4.456, 4.513, 13.255], [9.042, 4.547, 15.207], [9.858, 7.902, 15.345], [6.06, 5.668, 12.074], [9.038, 8.66, 11.881], [0.836, 4.137, 15.713], [0.742, 1.854, 14.828], [1.764, 0.561, 16.537], [10.1, 2.598, 11.825], [7.684, 5.481, 13.703], [3.281, 3.334, 14.931], [8.449, 1.929, 15.82], [0.701, 2.16, 17.816], [9.061, 1.802, 18.359], [2.477, 1.52, 13.497], [6.318, 0.412, 14.969]]}, "run_times": ["melt and quench of 2 cells with the learned potential PET-MAD, 64 runs (160 atoms): 3,443 to 6,582 s each on 4 vCPUs (AMD EPYC, Intel Xeon).", "r²SCAN relaxation, 127 runs (160 atoms): 231 to 2,718 s each on 16 vCPUs (AMD EPYC, Intel Xeon).", "HSE06 single point, 4 runs (160 atoms): 812 to 946 s each on 16 vCPUs (Intel Xeon)."]}